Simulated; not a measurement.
{"formula": "CaCd2P2", "space_group": "P-3m1", "property": "Seebeck coefficient against doping and temperature", "of": {"carriers": "holes"}, "method": {"name": "Boltzmann equation at a constant relaxation time, on r²SCAN's bands with spin–orbit coupling", "program": "The DFT code and BoltzTraP2 26.3.1", "known_error": "In our only tests with gaps over 1 eV in r²SCAN, on three oxides and TiCoSb, whose gaps reach 2.2 eV, it fell short of all 14 measured coefficients, typically by a third."}, "notes": ["BoltzTraP2 interpolated the bands from 374 k-points that symmetry leaves distinct, and misses further points near the edges by about 1 meV.", "Each mass is that of one parabolic band with as many holes and the same conductivity or Seebeck coefficient.", "The values without an axis are for grains of all orientations side by side.", "While one sign of carrier conducts, the coefficient depends on how the relaxation time changes with energy, and not on its length. The second set of values has scattering in proportion to the density of states, which in doped crystals missed measurements by more, nearly always falling short, and sometimes had the wrong sign.", "The highest power factor is sought among the dopings of 10¹⁷ to 10²¹ per cm³ that give the coefficient the carriers' own sign, and leave the Fermi level within 0.5 eV of the gap.", "Doping only moves the Fermi level in the static crystal's bands, which is crude at 10²¹ per cm³. Phonon drag and polarons are left out, and whether the crystal can be so doped or so heated isn't calculated.", "The remaining notes are on the crystal's structure and ground state.", "The gap in r²SCAN is typically 20 to 30% too narrow, by our tests."], "structure": {"cell": {"a": 4.288, "c": 7.043}, "sites": [["Ca", "1a", 0, 0, 0], ["Cd", "2d", "1/3", "2/3", 0.3617], ["P", "2d", "1/3", "2/3", 0.7592]], "relaxed_in": "r²SCAN", "starting_structure": "a measured one from the Crystallography Open Database"}, "values": {"net_doping_per_cm3": [1e+18, 1e+19, 1e+20, 1e+21], "seebeck_coefficient_microvolt_per_K": {"300 K": [498, 308, 150, 37], "600 K": [611, 414, 225, 72], "900 K": [665, 468, 273, 104]}, "seebeck_coefficient_with_scattering_by_density_of_states_microvolt_per_K": {"300 K": [375, 197, 97, 19], "600 K": [527, 333, 168, 42], "900 K": [596, 402, 216, 64]}, "seebeck_coefficient_by_axis_microvolt_per_K": {"a": {"300 K": [484, 296, 146, 38], "600 K": [608, 412, 226, 75], "900 K": [666, 469, 275, 106]}, "c": {"300 K": [531, 337, 155, 34], "600 K": [617, 419, 224, 68], "900 K": [663, 465, 269, 98]}}, "conductivity_over_relaxation_time_1e18_per_ohm_m_s": {"300 K": [0.052, 0.51, 4.9, 48], "600 K": [0.05, 0.5, 4.9, 47], "900 K": [0.049, 0.49, 4.9, 46]}, "conductivity_over_relaxation_time_by_axis_1e18_per_ohm_m_s": {"a": {"300 K": [0.054, 0.52, 4.7, 48], "600 K": [0.049, 0.48, 4.8, 47], "900 K": [0.048, 0.48, 4.7, 46]}, "c": {"300 K": [0.047, 0.48, 5.3, 49], "600 K": [0.052, 0.52, 5.3, 48], "900 K": [0.051, 0.51, 5.1, 46]}}, "undoped_seebeck_coefficient_microvolt_per_K": {"900 K": -272}, "undoped_seebeck_coefficient_with_scattering_by_density_of_states_microvolt_per_K": {"900 K": -596}, "undoped_seebeck_coefficient_by_axis_microvolt_per_K": {"a": {"900 K": -417}, "c": {"900 K": 373}}, "undoped_conductivity_over_relaxation_time_1e18_per_ohm_m_s": {"900 K": 0.0019}, "undoped_conductivity_over_relaxation_time_by_axis_1e18_per_ohm_m_s": {"a": {"900 K": 0.0024}, "c": {"900 K": 0.0011}}, "undoped_carriers_of_each_sign_per_cm3": {"900 K": 1.4e+16}, "fermi_level_below_the_valence_band_top_eV": {"300 K": [-0.07, -0.01, 0.08, 0.31], "600 K": [-0.21, -0.09, 0.04, 0.3], "900 K": [-0.38, -0.2, -0.01, 0.28]}, "conductivity_mass_in_electron_masses": {"300 K": [0.55, 0.56, 0.58, 0.59], "600 K": [0.57, 0.57, 0.57, 0.6], "900 K": [0.58, 0.58, 0.58, 0.61]}, "seebeck_mass_in_electron_masses": {"300 K": [1.0, 1.1, 1.3, 1.2], "600 K": [1.2, 1.3, 1.3, 1.2], "900 K": [1.3, 1.3, 1.3, 1.3]}, "highest_power_factor_over_relaxation_time_1e10_W_per_m_K2_s": {"300 K": 11, "600 K": 30, "900 K": 52}, "doping_at_that_power_factor_per_cm3": {"300 K": 2e+20, "600 K": 3e+20, "900 K": 5e+20}, "seebeck_coefficient_at_that_power_factor_microvolt_per_K": {"300 K": 119, "600 K": 139, "900 K": 143}, "gap_of_these_bands_eV": 1.32}, "ground_state": {"method": "r²SCAN", "program": "dft", "energy_above_hull_meV_per_atom": 0, "magnetic_order": "none"}, "notes_on_the_results": {"notes": ["The bands have a gap of 1.32 eV, against a gap of 1.34 eV without spin–orbit coupling.", "Within 0.3 eV of their top, the valence bands have maxima at Γ (one valley), at Γ (one valley, 0.02 eV lower) and at Γ (one valley, 0.09 eV lower).", "The undoped values hang on the gap, and the coefficient above all on the assumption that electrons and holes have the same relaxation time. At 900 K they hold only for a perfect crystal, since a real one's defects can outnumber so few carriers. At 300 and 600 K the gap is too wide for the sums to give them."]}, "run_times": {"this_property": ["r²SCAN+SOC single point with band energies, 3 runs (5 atoms, 108 k-points): from 8 s (bands at 142 k-points) to 18 s (bands at 192 k-points) on 16 vCPUs (AMD EPYC), summing to 35 s.", "r²SCAN+SOC single point with band energies (5 atoms, 108 k-points, bands at 18 k-points): 11 s on 4 vCPUs (Intel Xeon).", "BoltzTraP2, band interpolation and Boltzmann transport (5 atoms, 8 bands, 374 irreducible k-points): 22 s on 4 vCPUs (AMD EPYC).", "BoltzTraP2, band interpolation and search for valleys (5 atoms, 8 bands, 374 irreducible k-points): 20 s on 4 vCPUs (AMD EPYC).", "Together these used 13 vCPU-minutes."]}}